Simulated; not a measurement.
{"formula": "Mg3Al", "space_group": "P6_3/mmc", "property": "relaxed structure and formation energy", "method": {"name": "r²SCAN", "program": "dft", "known_error": "On alloys and other crystals with few anions or none in our tests, it missed measured formation enthalpies by 0.05 eV per atom and volumes by 1.5% on average. Its competing phases and elements may have used any of our builds. Put on one zero, their energies agreed within 0.13 meV per atom in nine of ten, but about one magnetic run in fifty ended in another state."}, "notes": ["A learned potential took the relaxation's first steps, and DFT finished it. No distortion of lower symmetry was looked for, except any that an order of spins or orbitals brings, so the crystal may be unstable against one.", "The hull is built from a list of measured and predicted phases of these elements, in the same method. Most of those were relaxed by a learned potential and then loosely by DFT, which in a few left the potential's cell as it was.", "The states at the Fermi level are averaged over about 0.1 eV.", "The formation energy is relative to hcp Mg and fcc Al.", "The relaxed crystal is itself among the listed phases, one from the Materials Project."], "caution": "Some of these results are doubtful; see the notes after them.", "structure": {"cell": {"a": 6.155, "c": 5.023}, "sites": [["Mg", "6h", 0.8304, 0.6608, 0.25], ["Al", "2c", "1/3", "2/3", 0.25]], "relaxed_in": "r²SCAN", "before_relaxation": {"source": "a calculated one from the Open Quantum Materials Database", "space_group": "P6_3/mmc", "cell": {"a": 6.189, "c": 5.032}, "sites": [["Mg", "6h", 0.8308, 0.6616, 0.25], ["Al", "2c", "1/3", "2/3", 0.25]]}}, "values": {"formation_energy_eV_per_atom": 0.008, "energy_above_hull_meV_per_atom": 19, "cohesive_energy_eV_per_atom": 2.17, "band_gap_eV": 0.0, "states_at_fermi_level_per_eV_per_atom": 0.47, "unenhanced_sommerfeld_coefficient_mJ_per_K2_per_mol_of_atoms": 1.11, "density_g_per_cm3": 2.01, "volume_Å3_per_atom": 20.6, "magnetic_order": "none", "dimensions_of_bonding": 3, "is_polar": false, "nearest_neighbours_Å": {"Mg–Mg": 3.02, "Mg–Al": 3.06}, "neighbours": {"Mg": "8 Mg (2 at 3.02, 4 at 3.09 and 2 at 3.13 Å) and 4 Al (2 at 3.06 and 2 at 3.08 Å) [anticuboctahedron]", "Al": "12 Mg (6 at 3.06 and 6 at 3.08 Å) [anticuboctahedron]"}, "lowest_mixture_of_other_formulas": [{"formula": "Mg3Al2", "space_group": "P4_132", "share_of_atoms": 0.625, "formation_energy_eV_per_atom": -0.018, "structure_is_from": "OQMD"}, {"formula": "Mg", "share_of_atoms": 0.375}], "energy_above_that_mixture_meV_per_atom": 19}, "notes_on_the_results": {"notes": ["Another structure of this formula, one built by analogy with a form of Mg₃In, in space group R-3m, lies 2 meV per atom above the crystal, which counts as a tie, and has nearly the same volume.", "No lower state came from starting with parallel or opposed spins."]}, "run_times": {"relaxation_and_ground_state": ["The learned potential PET-MAD, first guess at the structure, which DFT may not use (8 atoms): 13 s on 4 vCPUs (AMD EPYC).", "r²SCAN single point, 7 runs (8 atoms): from 4 s (252 k-points, light settings) to 13 s (252 k-points, spin-polarised, light settings) on 4 vCPUs (AMD EPYC), summing to 57 s.", "r²SCAN single point, 3 runs (16 atoms, spin-polarised, light settings): from 7 s to 9 s (both of those: 144 k-points) on 16 vCPUs (AMD EPYC), summing to 24 s.", "r²SCAN relaxation (8 atoms, 288 k-points, 5 steps): 12 s on 4 vCPUs (AMD EPYC).", "r²SCAN single point with band energies (8 atoms, 392 k-points, bands at 136 k-points): 10 s on 4 vCPUs (AMD EPYC).", "Together these used 13 vCPU-minutes."]}}